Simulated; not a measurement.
{"formula": "C4H5ON2Br", "space_group": "P-1", "property": "relaxed structure and formation energy", "method": {"name": "r²SCAN+rVV10", "program": "dft", "known_error": "On molecular and organic crystals with hydrogen in our tests, none with a Hubbard U, it put 14 formation energies 0.1 eV per atom below their measured enthalpies, and made volumes 5% too small, on average. Its competing phases and elements may have used any of our builds. Put on one zero, their energies agreed within 0.13 meV per atom in nine of ten, but about one magnetic run in fifty ended in another state."}, "notes": ["The hull is built from a list of measured and predicted phases of these elements, in the same method. Most of those were relaxed by a learned potential and then loosely by DFT, which in a few left the potential's cell as it was.", "The formation energy leaves out zero-point energy, which matters with so much hydrogen, and in our tests those of compounds rich in N–H bonds lay 0.06 to 0.19 eV per atom below their measured enthalpies.", "The cohesive energy is relative to free atoms, and not to free molecules.", "An organic compound can lie far above the hull and still keep, since its bonds change only over high barriers.", "A label such as C1 counts that element's sites, in the structure's order.", "The formation energy is relative to graphite, H₂ molecules, O₂ molecules, N₂ molecules and solid Br₂.", "Our list of phases has no other structure of this formula, so none was compared.", "In a crystal of molecules, the gap in r²SCAN+rVV10 was typically 35 to 45% narrower than by G₀W₀ in our tests."], "values": {"formation_energy_eV_per_atom": -0.1, "energy_above_hull_meV_per_atom": 396, "cohesive_energy_eV_per_atom": 4.44, "band_gap_eV": 4.1, "gap_is_direct": true, "least_direct_gap_eV": 4.1, "density_g_per_cm3": 2.12, "volume_Å3_per_atom": 10.66, "magnetic_order": "none", "dimensions_of_bonding": 0, "is_polar": false, "nearest_neighbours_Å": {"H–N": 1.01, "C–H": 1.09, "C–N": 1.33, "C–O": 1.34, "C–C": 1.36, "C–Br": 1.86}, "neighbours": {"C1": "2 C at 1.36 and 1.42 Å (106° apart) and 1 Br at 1.86 Å", "C2": "1 O at 1.34 Å and 2 C at 1.36 and 1.47 Å", "C3": "2 N at 1.33 and 1.35 Å and 1 C at 1.42 Å", "C4": "3 H at 1.09 Å and 1 C at 1.47 Å", "H1, H3 and H4": "1 C at 1.09 Å", "H2": "1 N at 1.02 Å, facing 1 N at 2.00 Å (N–H···N 162°)", "H5": "1 N at 1.01 Å, facing 1 N at 2.59 Å (N–H···N 121°)", "O": "1 C at 1.34 Å and 1 N at 1.42 Å (C–O–N 109°)", "N1": "1 C at 1.33 Å and 1 O at 1.42 Å (C–N–O 106°)", "N2": "2 H at 1.01 and 1.02 Å (117° apart) and 1 C at 1.35 Å", "Br": "1 C at 1.86 Å"}, "lowest_mixture_of_other_formulas": [{"formula": "NH4Br", "space_group": "P-43m", "share_of_atoms": 0.462, "formation_energy_eV_per_atom": -0.6, "structure_is_from": "the Materials Project"}, {"formula": "C3H3O3N3", "space_group": "C2/c", "share_of_atoms": 0.308, "formation_energy_eV_per_atom": -0.711, "structure_is_from": "the Materials Project"}, {"formula": "C", "share_of_atoms": 0.231}], "energy_above_that_mixture_meV_per_atom": 396}, "measured": ["Measured at an unlisted temperature: a = 6.418 Å, b = 7.102 Å, c = 7.537 Å, α = 94.50°, β = 100.54° and γ = 115.56° (Martins et al., CrystEngComm, 2015; COD 7221763). The relaxed volume is 7.6% smaller. In the measured cell, the relaxed fractional coordinates put every atom but H within 0.20 Å of its measured place, and every H within 0.31 Å. A measured place of H is often rough, above all where it was found with X-rays, which hardly see H and put it too near the atom that it is bonded to.", "Measured: volume 11.53 Å³/atom (293 K, diffraction)."], "structure": {"cell": {"a": 6.25, "b": 7.079, "c": 7.188, "alpha": 93.84, "beta": 99.32, "gamma": 116.56}, "sites": [["C", "2i", 0.0406, 0.1065, 0.2551], ["C", "2i", 0.1399, 0.0988, 0.7867], ["C", "2i", 0.2514, 0.0984, 0.3548], ["C", "2i", 0.3993, 0.1951, 0.8845], ["H", "2i", 0.4169, 0.1499, 1.0264], ["H", "2i", 0.3887, 0.7662, 0.5117], ["H", "2i", 0.4843, 0.3686, 0.8982], ["H", "2i", 0.5017, 0.1407, 0.8045], ["H", "2i", 0.5183, 0.4034, 0.3791], ["O", "2i", 0.0503, 0.2272, 0.7189], ["N", "2i", 0.201, 0.8979, 0.3695], ["N", "2i", 0.4724, 0.2663, 0.4338], ["Br", "2i", 0.014, 0.3511, 0.2064]], "relaxed_in": "r²SCAN+rVV10", "before_relaxation": {"source": "a measured one from the Crystallography Open Database", "space_group": "P-1", "cell": {"a": 6.418, "b": 7.102, "c": 7.537, "alpha": 94.5, "beta": 100.54, "gamma": 115.56}, "sites": [["C", "2i", 0.0465, 0.1049, 0.2542], ["C", "2i", 0.1275, 0.0927, 0.7783], ["C", "2i", 0.2548, 0.096, 0.3464], ["C", "2i", 0.384, 0.1903, 0.8686], ["H", "2i", 0.4038, 0.1692, 0.9937], ["H", "2i", 0.4087, 0.7579, 0.5345], ["H", "2i", 0.4548, 0.3395, 0.8657], ["H", "2i", 0.46, 0.1255, 0.8052], ["H", "2i", 0.4994, 0.3877, 0.3922], ["O", "2i", 0.0405, 0.2213, 0.7124], ["N", "2i", 0.2082, 0.9027, 0.368], ["N", "2i", 0.4756, 0.2623, 0.409], ["Br", "2i", 0.0231, 0.3476, 0.2033]]}}, "notes_on_the_results": {"notes": ["DFT reaches this structure both by itself and after a learned potential has taken the relaxation's first steps. No distortion of lower symmetry was looked for, except any that an order of spins or orbitals brings, so the crystal may be unstable against one.", "Its volume ends 8% smaller than in the measured structure from which it began. The calculation leaves out thermal and zero-point expansion.", "The strongest bonds, judged by their lengths, form separate C₄H₅ON₂Br groups, and the shortest contact between those is H–N at 2.00 Å. Between atoms other than H it is N–N at 2.99 Å.", "No moments survive from a start with parallel spins.", "The band gap is direct, at Γ."]}, "run_times": {"relaxation_and_ground_state": ["The learned potential PET-MAD, first guess at the structure, which DFT may not use (26 atoms): 21 s on 4 vCPUs (Intel Xeon).", "r²SCAN+rVV10 single point, 2 runs (26 atoms, spin-polarised): 5 s (36 k-points) and 7 s (48 k-points) on 16 vCPUs (AMD EPYC).", "r²SCAN+rVV10 relaxation, 5 runs (26 atoms): from 8 s (48 k-points, 2 steps) to 24 s (48 k-points, 18 steps) on 16 vCPUs (AMD EPYC), summing to 71 s.", "r²SCAN+rVV10 single point with band energies, 2 runs (26 atoms, 48 k-points): 6 s (bands at 7 k-points) and 9 s (bands at 154 k-points) on 16 vCPUs (AMD EPYC).", "Together these used 28 vCPU-minutes."]}}